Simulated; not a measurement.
{"formula": "CaTeO4", "space_group": "Pbcn", "property": "infrared spectrum", "method": {"name": "r²SCAN, from the harmonic vibrations at Γ and the Born charges", "program": "dft", "known_error": "In our tests of r²SCAN on 200 measured infrared and Raman lines of 41 crystals, half of the frequencies were within 1.6% and nine in ten within 7%, soft ones worst, but no intensity was compared with a measurement."}, "notes": ["By symmetry, the optical modes are 8Ag + 10B1g + 8B2g + 10B3g, seen in Raman spectra alone; 9B1u + 7B2u + 9B3u, seen in infrared spectra alone; and 8Au, seen in neither.", "The lines are at their harmonic, transverse frequencies. Stability away from Γ wasn't calculated. Intensities are areas, averaged over directions and for a mole of the formula as it's written. A relative one has the largest as 100, and is null where symmetry forbids the line. Brackets give the direction of the field that is absorbed. Only the main shares of the kinetic energy are given. A line with no motion named may still stretch bonds.", "The values leave out spin–orbit coupling.", "The remaining notes are on the crystal's structure and ground state.", "The gap in r²SCAN is typically 20 to 30% too narrow, by our tests."], "caution": "The crystal's structure or ground state is in some doubt; see the notes after the results.", "values": {"infrared_active_lines": 25, "strongest_line_cm-1": 361, "its_intensity_km_per_mol": 434, "total_intensity_km_per_mol": 3556, "highest_polar_longitudinal_frequency_cm-1": 803, "lines": [{"frequency_cm-1": 61, "symmetry": "B1u (∥ c)", "relative_intensity": 0, "raman_active": false, "kinetic_energy": "Te 63%, O 28%"}, {"frequency_cm-1": 66, "symmetry": "B3u (∥ a)", "relative_intensity": 0, "raman_active": false, "kinetic_energy": "Te 67%, O 24%"}, {"frequency_cm-1": 84, "symmetry": "B3g", "relative_intensity": null, "raman_active": true, "kinetic_energy": "Te 44%, O 39%, Ca 17%"}, {"frequency_cm-1": 86, "symmetry": "B1g", "relative_intensity": null, "raman_active": true, "kinetic_energy": "O 36%, Ca 34%, Te 30%"}, {"frequency_cm-1": 116, "symmetry": "Au", "relative_intensity": null, "raman_active": false, "kinetic_energy": "Te 72%, O 26%"}, {"frequency_cm-1": 147, "symmetry": "B1g", "relative_intensity": null, "raman_active": true, "kinetic_energy": "Ca 52%, Te 37%"}, {"frequency_cm-1": 148, "symmetry": "B1u (∥ c)", "relative_intensity": 20, "raman_active": false, "kinetic_energy": "Ca 68%, O 22%"}, {"frequency_cm-1": 163, "symmetry": "B3g", "relative_intensity": null, "raman_active": true, "kinetic_energy": "Ca 94%"}, {"frequency_cm-1": 166, "symmetry": "B1g", "relative_intensity": null, "raman_active": true, "kinetic_energy": "O 57%, Ca 22%, Te 21%"}, {"frequency_cm-1": 167, "symmetry": "B3u (∥ a)", "relative_intensity": 21, "raman_active": false, "kinetic_energy": "Ca 54%, O 40%"}, {"frequency_cm-1": 170, "symmetry": "Ag", "relative_intensity": null, "raman_active": true, "kinetic_energy": "Ca 45%, Te 38%, O 17%"}, {"frequency_cm-1": 186, "symmetry": "B1u (∥ c)", "relative_intensity": 2, "raman_active": false, "kinetic_energy": "O 49%, Ca 47%"}, {"frequency_cm-1": 187, "symmetry": "B3u (∥ a)", "relative_intensity": 0, "raman_active": false, "kinetic_energy": "Ca 74%, O 25%"}, {"frequency_cm-1": 202, "symmetry": "B3g", "relative_intensity": null, "raman_active": true, "kinetic_energy": "O 60%, Te 40%"}, {"frequency_cm-1": 205, "symmetry": "Ag", "relative_intensity": null, "raman_active": true, "kinetic_energy": "O 94%"}, {"frequency_cm-1": 205, "symmetry": "B3g", "relative_intensity": null, "raman_active": true, "kinetic_energy": "Ca 63%, Te 19%, O 19%"}, {"frequency_cm-1": 205, "symmetry": "B2g", "relative_intensity": null, "raman_active": true, "kinetic_energy": "Te 45%, Ca 32%, O 24%"}, {"frequency_cm-1": 211, "symmetry": "Au", "relative_intensity": null, "raman_active": false, "kinetic_energy": "O 89%"}, {"frequency_cm-1": 230, "symmetry": "Au", "relative_intensity": null, "raman_active": false, "kinetic_energy": "Ca 85%"}, {"frequency_cm-1": 232, "symmetry": "B2g", "relative_intensity": null, "raman_active": true, "kinetic_energy": "O 95%"}, {"frequency_cm-1": 235, "symmetry": "B2u (∥ b)", "relative_intensity": 25, "raman_active": false, "kinetic_energy": "O 55%, Ca 41%"}, {"frequency_cm-1": 237, "symmetry": "B1g", "relative_intensity": null, "raman_active": true, "kinetic_energy": "Ca 58%, O 28%"}, {"frequency_cm-1": 249, "symmetry": "B1u (∥ c)", "relative_intensity": 21, "raman_active": false, "kinetic_energy": "O 74%, Te 16%"}, {"frequency_cm-1": 252, "symmetry": "B2u (∥ b)", "relative_intensity": 33, "raman_active": false, "kinetic_energy": "O 56%, Ca 39%"}, {"frequency_cm-1": 259, "symmetry": "B3u (∥ a)", "relative_intensity": 10, "raman_active": false, "kinetic_energy": "O 73%"}, {"frequency_cm-1": 274, "symmetry": "B2g", "relative_intensity": null, "raman_active": true, "kinetic_energy": "Ca 56%, Te 32%"}, {"frequency_cm-1": 279, "symmetry": "B3g", "relative_intensity": null, "raman_active": true, "kinetic_energy": "O 79%"}, {"frequency_cm-1": 279, "symmetry": "B1g", "relative_intensity": null, "raman_active": true, "kinetic_energy": "O 68%, Ca 25%"}, {"frequency_cm-1": 279, "symmetry": "Ag", "relative_intensity": null, "raman_active": true, "kinetic_energy": "Ca 52%, Te 38%"}, {"frequency_cm-1": 287, "symmetry": "B3u (∥ a)", "relative_intensity": 15, "raman_active": false, "kinetic_energy": "O 57%, Ca 32%"}, {"frequency_cm-1": 292, "symmetry": "B1u (∥ c)", "relative_intensity": 57, "raman_active": false, "kinetic_energy": "O 53%, Ca 40%"}, {"frequency_cm-1": 303, "symmetry": "B3g", "relative_intensity": null, "raman_active": true, "kinetic_energy": "O 54%, Te 37%"}, {"frequency_cm-1": 304, "symmetry": "B1g", "relative_intensity": null, "raman_active": true, "kinetic_energy": "O 52%, Te 40%"}, {"frequency_cm-1": 330, "symmetry": "Ag", "relative_intensity": null, "raman_active": true, "kinetic_energy": "O 95%"}, {"frequency_cm-1": 340, "symmetry": "B2g", "relative_intensity": null, "raman_active": true, "kinetic_energy": "O 92%"}, {"frequency_cm-1": 353, "symmetry": "B3u (∥ a)", "relative_intensity": 19, "raman_active": false, "kinetic_energy": "O 87%"}, {"frequency_cm-1": 361, "symmetry": "B1u (∥ c)", "relative_intensity": 100, "raman_active": false, "kinetic_energy": "O 79%"}, {"frequency_cm-1": 375, "symmetry": "B1g", "relative_intensity": null, "raman_active": true, "kinetic_energy": "O 62%, Te 38%"}, {"frequency_cm-1": 380, "symmetry": "B2u (∥ b)", "relative_intensity": 33, "raman_active": false, "kinetic_energy": "O 84%"}, {"frequency_cm-1": 383, "symmetry": "B3g", "relative_intensity": null, "raman_active": true, "kinetic_energy": "O 62%, Te 33%"}, {"frequency_cm-1": 393, "symmetry": "Au", "relative_intensity": null, "raman_active": false, "kinetic_energy": "O 95%"}, {"frequency_cm-1": 432, "symmetry": "Ag", "relative_intensity": null, "raman_active": true, "kinetic_energy": "O 96%"}, {"frequency_cm-1": 450, "symmetry": "Au", "relative_intensity": null, "raman_active": false, "kinetic_energy": "O 98%"}, {"frequency_cm-1": 450, "symmetry": "B2u (∥ b)", "relative_intensity": 71, "raman_active": false, "kinetic_energy": "O 93%"}, {"frequency_cm-1": 467, "symmetry": "B2g", "relative_intensity": null, "raman_active": true, "kinetic_energy": "O 94%", "motion": "stretches Te–O"}, {"frequency_cm-1": 502, "symmetry": "B1u (∥ c)", "relative_intensity": 32, "raman_active": false, "kinetic_energy": "O 98%", "motion": "stretches Te–O"}, {"frequency_cm-1": 504, "symmetry": "B3u (∥ a)", "relative_intensity": 6, "raman_active": false, "kinetic_energy": "O 97%", "motion": "stretches Te–O"}, {"frequency_cm-1": 534, "symmetry": "Ag", "relative_intensity": null, "raman_active": true, "kinetic_energy": "O 97%", "motion": "stretches Te–O"}, {"frequency_cm-1": 541, "symmetry": "B3g", "relative_intensity": null, "raman_active": true, "kinetic_energy": "O 99%", "motion": "stretches Te–O"}, {"frequency_cm-1": 545, "symmetry": "B1g", "relative_intensity": null, "raman_active": true, "kinetic_energy": "O 99%", "motion": "stretches Te–O"}, {"frequency_cm-1": 550, "symmetry": "B2g", "relative_intensity": null, "raman_active": true, "kinetic_energy": "O 94%", "motion": "stretches Te–O"}, {"frequency_cm-1": 556, "symmetry": "B2u (∥ b)", "relative_intensity": 38, "raman_active": false, "kinetic_energy": "O 93%", "motion": "stretches Te–O"}, {"frequency_cm-1": 581, "symmetry": "B3u (∥ a)", "relative_intensity": 62, "raman_active": false, "kinetic_energy": "O 80%, Te 20%", "motion": "stretches Te–O"}, {"frequency_cm-1": 582, "symmetry": "B1u (∥ c)", "relative_intensity": 67, "raman_active": false, "kinetic_energy": "O 80%, Te 20%", "motion": "stretches Te–O"}, {"frequency_cm-1": 584, "symmetry": "Au", "relative_intensity": null, "raman_active": false, "kinetic_energy": "O 96%", "motion": "stretches Te–O"}, {"frequency_cm-1": 638, "symmetry": "B2u (∥ b)", "relative_intensity": 37, "raman_active": false, "kinetic_energy": "O 96%", "motion": "stretches Te–O"}, {"frequency_cm-1": 656, "symmetry": "Ag", "relative_intensity": null, "raman_active": true, "kinetic_energy": "O 99%", "motion": "stretches Te–O"}, {"frequency_cm-1": 659, "symmetry": "B2g", "relative_intensity": null, "raman_active": true, "kinetic_energy": "O 99%", "motion": "stretches Te–O"}, {"frequency_cm-1": 671, "symmetry": "Au", "relative_intensity": null, "raman_active": false, "kinetic_energy": "O 94%", "motion": "stretches Te–O"}, {"frequency_cm-1": 684, "symmetry": "B1g", "relative_intensity": null, "raman_active": true, "kinetic_energy": "O 97%", "motion": "stretches Te–O"}, {"frequency_cm-1": 684, "symmetry": "B3g", "relative_intensity": null, "raman_active": true, "kinetic_energy": "O 97%", "motion": "stretches Te–O"}, {"frequency_cm-1": 723, "symmetry": "B3u (∥ a)", "relative_intensity": 73, "raman_active": false, "kinetic_energy": "O 89%", "motion": "stretches Te–O"}, {"frequency_cm-1": 725, "symmetry": "B3g", "relative_intensity": null, "raman_active": true, "kinetic_energy": "O 89%", "motion": "stretches Te–O"}, {"frequency_cm-1": 733, "symmetry": "B1u (∥ c)", "relative_intensity": 31, "raman_active": false, "kinetic_energy": "O 89%", "motion": "stretches Te–O"}, {"frequency_cm-1": 734, "symmetry": "B1g", "relative_intensity": null, "raman_active": true, "kinetic_energy": "O 89%", "motion": "stretches Te–O"}, {"frequency_cm-1": 761, "symmetry": "B2u (∥ b)", "relative_intensity": 45, "raman_active": false, "kinetic_energy": "O 96%", "motion": "stretches Te–O"}, {"frequency_cm-1": 791, "symmetry": "Ag", "relative_intensity": null, "raman_active": true, "kinetic_energy": "O 91%", "motion": "stretches Te–O"}, {"frequency_cm-1": 797, "symmetry": "B2g", "relative_intensity": null, "raman_active": true, "kinetic_energy": "O 91%", "motion": "stretches Te–O"}, {"frequency_cm-1": 798, "symmetry": "Au", "relative_intensity": null, "raman_active": false, "kinetic_energy": "O 88%", "motion": "stretches Te–O"}]}, "structure": {"cell": {"a": 5.233, "b": 12.689, "c": 5.005}, "sites": [["Ca", "4c", 0, 0.1697, 0.25], ["Te", "4c", 0, 0.4278, 0.25], ["O", "8d", 0.2021, 0.4559, 0.572], ["O", "8d", 0.2198, 0.327, 0.1159]], "relaxed_in": "r²SCAN", "starting_structure": "a calculated one from the Materials Project"}, "ground_state": {"method": "r²SCAN", "program": "dft", "energy_above_hull_meV_per_atom": 0, "magnetic_order": "none"}, "notes_on_the_results": {"notes": ["The Born charges, as means over directions and each element's atoms, are 2.56 for Ca, 4.61 for Te and −1.79 for O.", "The remaining notes are on the crystal's structure and ground state.", "Learned potentials relaxed some other structures of this formula and put them higher, and DFT didn't calculate them, so one may still be lower."]}, "run_times": {"this_property": ["r²SCAN DFPT Γ-point phonons, permittivity and Born charges with their ground state (24 atoms, 32 k-points, further k-points of its own for the field's response): 62 s on 16 vCPUs (AMD EPYC)."]}}